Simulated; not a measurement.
{"formula": "Sr4Sn5Si2", "space_group": "P2/m", "property": "Bader charges", "method": {"name": "r²SCAN, with Bader's analysis of the density", "program": "our DFT code", "known_error": "In our tests on over 100 crystals, our DFT code's and VASP's mean charges of an element differed by 0.01 e in the median, and by about 0.3 e at most, in perchlorates, where our DFT code's match a calculation with all the electrons."}, "notes": ["Sites are numbered by element in the order of the structure's list, and are given only where an element's atoms differ by 0.05 e or more.", "A Bader charge is not an oxidation state: in a salt it's usually smaller, and in an alloy it also counts how the atoms share the space.", "Our own script averages the atoms' charges, and gives any maximum of the density on a bond between two like atoms of a non-metal or metalloid to those atoms.", "Electrons between the atoms, as in an electride, count as an atom's unless the density has a maximum there.", "The values leave out spin–orbit coupling."], "structure": {"cell": {"a": 7.726, "b": 4.857, "c": 8.806, "beta": 90.54}, "sites": [["Sr", "2m", 0.2507, 0, 0.6134], ["Sr", "2m", 0.2816, 0, 0.1364], ["Sn", "1b", 0, 0.5, 0], ["Sn", "2n", 0.0819, 0.5, 0.35], ["Sn", "2n", 0.3775, 0.5, 0.8695], ["Si", "2n", 0.4244, 0.5, 0.383]], "relaxed_in": "r²SCAN", "starting_structure": "a calculated one from the Alexandria database"}, "values": {"mean_charges_e": {"Sr": 1.36, "Sn": -0.74, "Si": -0.87}, "charges_of_unlike_sites_e": {"Sn1": -0.54, "Sn2": -0.76, "Sn3": -0.81}, "mean_basin_volumes_Å3": {"Sr": 21.1, "Sn": 37.6, "Si": 29.1}}, "ground_state": {"method": "r²SCAN", "program": "our DFT code", "energy_above_hull_meV_per_atom": 70, "magnetic_order": "none"}, "run_times": {"this_property": ["Our DFT code, r²SCAN single point with Bader charges (11 atoms, 280 k-points): 16 s on 16 vCPUs (AMD EPYC)."]}}